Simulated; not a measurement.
{"subject": "Segregation of H to the coincidence interface of Rh(111) with Ti-terminated TiN(111)", "series": ["Guests at the coincidence interface of Rh(111) with Ti-terminated TiN(111), in which the guest changes", "H at the interfaces of Rh (fcc), in which the other material or the faces that meet changes"], "method": "Plane-wave PAW r²SCAN, at a cutoff of 510 eV, with no spin–orbit coupling, zero-point energy or entropy. The periodic cell has 187 sites and one guest for every 1.00 nm² of the interface, 10.7 Å from its images. Its size is fixed, and its second interface, whose atoms are held, is 13.2 Å away across the Rh. The learned potential PET-MAD proposed forms at the interface from 72 starts. r²SCAN relaxed 9 of those forms, mostly the likeliest to be lowest. The perfect crystal, in a cell of 108 sites, was searched likewise. The starts had the guest both on sites and in holes, and an atom that it replaces goes to the perfect crystal. A guest beside a vacancy wasn't tried, and a large one may lie lower there. Nor was it tried on the sites of the TiN or inside that, where it may lie lower. Relaxations ran to 0.015 eV/Å, looser than the program's default, on 4 k-points with a Gaussian smearing of 0.25 eV. Each energy is a single point on 25 k-points, at a smearing of 0.15 eV, with a search for lower electronic states, extrapolated to no smearing. In those the program solves a few k-points and interpolates to the rest, which isn't its default, and the search's trials take a coarser mesh. The other cells' meshes are about as dense. The other methods are such single points on r²SCAN's lowest structures, scaled to their own volume of Rh: PBEsol (480 eV, lengths × 0.9943) and RPBE (480 eV, lengths × 1.0142). Neighbours are an element's atoms up to 1.25 times as far as its nearest. A segregation energy is a form's energy less that of the guest's lowest form in the perfect crystal, so a negative one means that the interface binds it. Whether the guest would dissolve or precipitate isn't tested.", "known_errors": "In our tests on 6 cases at interfaces, twice the area moved the lowest segregation energy by 0.04 eV on average (8% of the mean size, and at most 0.11 eV), and the change in the work of separation by 0.07 eV on average (8% of the mean size, and at most 0.18 eV). Harder searches on other potentials found a form over 0.05 eV lower, in the bulk or at the interface, in none of 20 random cases, and on the faces in 4 of 20. None of those tests had a compound wire or SiO2. ", "lab_check": "Too few measurements could be compared to pass or fail our segregation energies at interfaces. Against the only one, a loosely measured enthalpy at Al's interface with Al₂O₃, r²SCAN bound the guest too weakly, by 57% of the measured size.", "clean_interface": {"method": "r²SCAN", "surface_cells_of_wire_and_partner": [16, 13], "angle_between_their_shortest_lattice_vectors_deg": 13.9, "wire_strain_percent": 0, "partner_principal_strains_percent": [-0.4, -0.4], "wire_thickness_A": 13.2, "partner_thickness_A": 9.4, "wire_atoms_in_a_full_layer": 16, "wire_atoms_added_at_the_interface": 0, "wires_outer_layers": [{"atoms": 16, "spacing_from_the_partners_first_layer_A": 2.15}], "pairs_across_the_interface": {"Rh-N": {"shortest_A": 3.32}, "Rh-Ti": {"shortest_A": 2.34, "within_3.62_A": {"pairs_per_nm2": 54.0, "mean_A": 2.91}}}, "work_of_separation_J_m2": 5.56, "work_of_parting_one_layer_within_the_wire_J_m2": 3.4, "found_by": "learned potentials' searches over translations and the number of the wire's atoms, with the lowest forms relaxed in r²SCAN. The orientation and termination were chosen, and the interface was kept sharp."}, "in_the_perfect_crystal": [{"form": "interstitial", "r²SCAN": {"nearest_site_of_the_clean_cell_A": 1.9, "guest_to_neighbours_A": {"Rh": [1.94, 1.94, 1.94, 1.94, 1.94, 1.94]}, "guest_Voronoi_volume_A3": 7.3, "largest_move_of_the_host_A": 0.04, "guest_Bader_charge_e": -0.1}}, {"form": "interstitial", "r²SCAN": {"nearest_site_of_the_clean_cell_A": 1.64, "guest_to_neighbours_A": {"Rh": [1.74, 1.74, 1.74, 1.74]}, "guest_Voronoi_volume_A3": 8.3, "largest_move_of_the_host_A": 0.1, "guest_Bader_charge_e": -0.18, "above_the_lowest_eV": 0.24}}], "at_the_interface": [{"form": "interstitial, on the plane", "such_places_per_nm2": 1.0, "r²SCAN": {"nearest_site_of_the_clean_cell_A": 1.89, "guest_to_neighbours_A": {"Rh": [1.92, 1.92, 1.93], "Ti": [2.12, 2.12, 2.12]}, "guest_Voronoi_volume_A3": 8.8, "largest_move_of_the_host_A": 0.04, "guest_Bader_charge_e": -0.39, "segregation_energy_eV": -0.32}}, {"form": "interstitial, on the plane", "such_places_per_nm2": 3.0, "r²SCAN": {"nearest_site_of_the_clean_cell_A": 1.65, "guest_to_neighbours_A": {"Rh": [1.78, 1.93, 2.05], "Ti": [1.98, 2.06, 2.11]}, "guest_Voronoi_volume_A3": 7.9, "largest_move_of_the_host_A": 0.13, "guest_Bader_charge_e": -0.41, "segregation_energy_eV": -0.32}}, {"form": "interstitial, on the plane", "such_places_per_nm2": 3.0, "r²SCAN": {"nearest_site_of_the_clean_cell_A": 1.66, "guest_to_neighbours_A": {"Rh": [1.76, 1.96], "Ti": [2.0, 2.01, 2.02]}, "guest_Voronoi_volume_A3": 8.4, "largest_move_of_the_host_A": 0.11, "guest_Bader_charge_e": -0.44, "segregation_energy_eV": -0.29}}, {"form": "interstitial, 0.3 Å from the plane, towards the TiN", "such_places_per_nm2": 3.0, "r²SCAN": {"nearest_site_of_the_clean_cell_A": 1.54, "guest_to_neighbours_A": {"Rh": [1.71], "Ti": [1.9, 1.91, 1.92]}, "guest_Voronoi_volume_A3": 8.6, "largest_move_of_the_host_A": 0.17, "guest_Bader_charge_e": -0.5, "segregation_energy_eV": -0.17}}, {"form": "interstitial, 2.2 Å from the plane", "such_places_per_nm2": 3.0, "r²SCAN": {"nearest_site_of_the_clean_cell_A": 1.88, "guest_to_neighbours_A": {"Rh": [1.92, 1.94, 1.96, 1.97, 1.98, 2.0]}, "guest_Voronoi_volume_A3": 7.6, "largest_move_of_the_host_A": 0.04, "guest_Bader_charge_e": -0.12, "segregation_energy_eV": -0.15}}, {"form": "interstitial, 0.4 Å from the plane, towards the TiN", "such_places_per_nm2": 3.0, "r²SCAN": {"nearest_site_of_the_clean_cell_A": 1.49, "guest_to_neighbours_A": {"Rh": [1.67], "Ti": [1.86, 1.87, 1.88]}, "guest_Voronoi_volume_A3": 8.4, "largest_move_of_the_host_A": 0.18, "guest_Bader_charge_e": -0.51, "segregation_energy_eV": -0.14}}], "lowest_form": {"segregation_energy_eV": {"r²SCAN": -0.32, "PBEsol": -0.31, "RPBE": -0.28}, "agreement": "The methods agree on the sign. In r²SCAN, PBEsol and RPBE the interface binds the guest. They span 0.04 eV, or 12% of the largest."}, "cohesion": {"method": "The cell is parted between its two materials by 13 Å of vacuum, with a dipole correction, and relaxed. The change in the work of separation is the guest's energy on the faces less that in its lowest form at the interface (Rice and Wang's measure), so a positive one strengthens it and a negative one embrittles it. This is ideal brittle parting, with no plasticity, and it matters only as far as the guest gathers there. r²SCAN relaxed 5 of the potential's forms on the faces. The two materials stay joined at the cell's second interface.", "lab_check": "This sort missed its lab check, of the sign of a guest's effect on adhesion. With the guest in the lowest form that counted on either face, r²SCAN (in some cases r²SCAN+rVV10) had the right sign in 12 of 13 cases where it lowers a measured adhesion, and in 6 of 11 where it raises one (3 of 11 before we found values on oxides' faces unsound, and stopped counting them). With the guest kept on the wire's face those were 9 of 13 and 9 of 11. Most of the measurements are loose, and a bare face can be far more reactive than a real one.", "doubts": ["Some of these results are doubtful; see the notes after them."], "with_the_guest_on_the_face_of_the_wire": {"form": "added, 1.0 Å beyond the outermost plane of the face of Rh", "r²SCAN": {"guest_to_neighbours_A": {"Rh": [1.84, 1.85, 1.85]}, "largest_move_of_the_host_A": 0.05, "guest_Bader_charge_e": -0.2, "change_in_work_function_eV": 0.02, "segregation_energy_eV": -0.87}, "change_in_work_of_separation_eV_per_guest": {"r²SCAN": -0.55, "PBEsol": -0.5, "RPBE": -0.48}, "at_this_coverage": {"r²SCAN": {"J_m2": -0.09, "percent_of_the_clean_work": -1.6}}, "agreement": "The methods agree on the sign. In r²SCAN, PBEsol and RPBE it lowers the work of this parting, which isn't the easiest. They span 0.07 eV, or 13% of the largest."}, "with_the_guest_on_the_face_of_the_other_material": {"form": "added, 1.0 Å beyond the outermost plane of the face of TiN", "r²SCAN": {"guest_to_neighbours_A": {"Ti": [1.98, 1.98, 1.98], "N": [2.73, 2.73, 2.73]}, "largest_move_of_the_host_A": 0.01, "guest_Bader_charge_e": -0.73, "change_in_work_function_eV": -0.02, "segregation_energy_eV": -1.62}, "change_in_work_of_separation_eV_per_guest": {"r²SCAN": -1.3, "PBEsol": -1.18, "RPBE": -1.24}, "at_this_coverage": {"r²SCAN": {"J_m2": -0.21, "percent_of_the_clean_work": -3.7}}, "agreement": "The methods agree on the sign. In r²SCAN, PBEsol and RPBE it lowers the work of separation of the interface. They span 0.12 eV, or 9% of the largest."}, "notes_on_the_results": {"doubts": ["In r²SCAN, PBEsol and RPBE, on the faces, the cell without the guest is magnetic, and the guest can change its moments.", "The clean Rh parts more easily within itself, so this isn't where the joint would break, and its own atoms may also gain by staying on the other face."]}}, "structure": {"about": "The lowest form at the interface, relaxed in r²SCAN, in Å, from the guest outwards. The interface is normal to z.", "cell": [[10.749, 0.0, 0.0], [-5.375, 9.309, 0.0], [5.375, -3.103, 22.64]], "atoms": "H 0.00 0.00 0.00; Rh -1.38 -0.70 -1.14; Rh 1.30 -0.84 -1.14; Rh 0.08 1.55 -1.14; Ti -0.50 1.70 1.16; Ti 1.72 -0.42 1.16; Ti -1.22 -1.28 1.16; N 0.45 -1.66 2.29; N 1.21 1.23 2.29; N -1.67 0.44 2.30; Rh -0.10 -3.11 -1.00; Rh -2.64 1.65 -1.00; Rh 2.75 1.47 -1.00; Rh 0.00 0.00 -3.34; Ti 0.00 0.00 3.51; Ti 2.46 2.43 1.14; Ti 0.87 -3.35 1.14; Ti -3.34 0.92 1.14; N 3.33 -0.94 2.33; N -0.85 3.35 2.33; N -2.48 -2.41 2.33; Rh -2.72 -3.02 -0.99; Rh -1.26 3.87 -0.99; Rh 3.99 -0.84 -0.99; Rh -4.05 -0.70 -0.99; Rh 2.64 -3.15 -0.99; Rh 1.42 3.87 -0.99; Rh -1.38 -2.30 -3.28; Rh 2.69 -0.04 -3.28; Rh -1.30 2.35 -3.28; Rh 1.33 -2.36 -3.29; Rh -2.71 0.04 -3.29; Rh 1.39 2.34 -3.29; Ti -0.81 -2.87 3.52; Ti 2.89 0.73 3.52; Ti -2.08 2.14 3.52; Ti 2.08 -2.15 3.52; Ti 0.82 2.87 3.52; Ti -2.90 -0.72 3.52; Ti 3.76 -2.61 1.15; Ti -2.06 -4.09 1.13; Ti -2.52 3.83 1.13; Ti 4.57 0.26 1.14; N 1.65 -0.47 4.76; N -1.24 -1.19 4.76; N -0.42 1.67 4.76; N -0.39 -4.53 2.31; N 4.12 1.93 2.31; N -3.73 2.60 2.31; N 2.51 -3.82 2.34; N 2.05 4.08 2.34; N -4.56 -0.26 2.34; Rh -5.34 1.58 -0.95; Rh -4.02 2.35 -3.25; Rh -0.01 -1.56 -5.47; Rh 1.36 0.78 -5.47; Rh -1.35 0.79 -5.47; Rh -4.05 -2.31 -3.26; Rh 4.03 -2.35 -3.26; Rh 0.02 4.67 -3.26; Rh -4.06 3.90 -0.95; N 0.84 -3.34 4.77; N 2.48 2.40 4.77; N -3.32 0.95 4.77; Ti 4.95 -1.43 3.53; Ti -1.66 0.47 6.02; Ti 0.42 -1.67 6.02; Ti 1.23 1.20 6.02; Ti 1.25 -5.02 3.54; Ti -4.97 1.43 3.54; Ti 3.72 3.60 3.54; Rh -2.67 4.65 -3.25; Rh 5.38 -3.10 -0.96; Rh -2.70 -1.54 -5.46; Rh 2.69 -1.57 -5.46; Rh 0.02 3.11 -5.46; Rh -5.39 -0.01 -3.25; Ti -5.38 3.10 1.16; N 4.54 0.24 4.78; N -2.06 -4.05 4.78; N -2.48 3.81 4.78; N 3.72 -2.63 4.79; N 5.37 -3.10 2.36; Rh -1.35 -3.88 -5.45; Rh 4.04 0.78 -5.45; Rh -2.69 3.11 -5.46; Rh 1.34 -3.89 -5.46; Rh -4.04 0.79 -5.46; Rh 2.70 3.11 -5.46; Ti 4.14 -4.30 3.53; Ti -2.48 -2.38 6.03; Ti 3.30 -0.96 6.03; Ti -0.82 3.33 6.03; Ti 6.61 -1.95 1.15; N 0.00 0.00 7.19; Ti -0.40 -4.53 6.01; Ti 4.12 1.92 6.01; Ti -3.72 2.61 6.01; Ti 5.76 -4.75 1.15; Ti 2.48 -3.83 6.03; Rh 1.35 -0.78 -7.63; Rh -1.35 -0.77 -7.63; Rh 0.01 1.56 -7.63; N -0.81 -2.84 7.21; N 2.87 0.72 7.21; N -2.06 2.13 7.21; Rh -6.72 3.85 -0.95; Rh -6.71 2.32 -3.25; Rh 5.37 -1.55 -5.45; N 2.05 -2.16 7.22; N -2.90 -0.69 7.22; N 0.84 2.86 7.22; Rh 4.04 -3.88 -5.45; N -5.38 3.10 4.77; Rh -5.39 4.66 -3.25; Rh -0.02 -3.11 -7.64; Rh -2.68 1.57 -7.64; Rh 2.70 1.54 -7.64; Rh -5.37 3.11 -5.45; N 6.61 -1.91 4.79; Ti 1.62 -0.49 8.40; Ti -1.24 -1.15 8.40; Ti -0.38 1.65 8.40; Ti 7.03 -3.57 3.53; Ti 6.19 -0.23 6.03; Ti 5.38 -3.10 6.06; Rh 2.69 -3.10 -7.65; Rh -4.03 -0.77 -7.65; Rh 1.35 3.88 -7.65; Rh -2.70 -3.10 -7.64; Rh 4.04 -0.78 -7.64; Rh -1.34 3.90 -7.64; N 4.92 -1.44 7.26; N 1.26 -5.03 7.23; N 3.73 3.60 7.23; N 5.79 -4.77 4.79; N -4.99 1.43 7.23; Ti 0.80 -3.37 8.41; Ti 2.52 2.38 8.41; Ti -3.32 0.99 8.41; N 4.16 -4.32 7.26; Rh -5.37 1.56 -7.65; Rh -4.03 3.89 -7.65; Rh 6.72 -3.87 -5.45; Ti 4.50 0.24 8.41; Ti 3.65 -2.68 8.41; Rh 0.00 0.00 -9.78; Rh 5.38 -3.10 -7.65; Rh -8.07 4.68 -3.25; Rh 2.71 -0.03 -9.81; Rh 1.30 -2.35 -9.82; Rh -1.38 -2.33 -9.81; Rh -2.69 0.05 -9.82; Rh -1.33 2.37 -9.81; Rh 1.39 2.31 -9.82; Ti -5.38 3.10 8.39; Ti 2.91 -5.53 8.41; Rh 0.00 0.00 10.51; N 7.04 -3.54 7.26; Ti 6.60 -1.81 8.41; Rh 1.39 -2.26 10.54; Rh 1.26 2.34 10.54; Rh -2.66 -0.08 10.54; Rh 2.74 0.05 10.53; Rh -1.32 -2.40 10.53; Rh -1.42 2.35 10.53; Rh -4.03 2.36 -9.84; Rh -6.72 3.87 -7.65; Rh -4.04 -2.31 -9.85; Rh 4.02 -2.34 -9.85; Rh 0.02 4.66 -9.85; Ti 7.45 -5.24 6.03; Rh -5.36 0.02 -9.85; Rh -2.71 4.66 -9.85; Ti 5.87 -4.81 8.41; Rh -0.03 -4.67 10.50; Rh 4.06 2.31 10.50; Rh -4.03 2.37 10.50; Rh 4.10 -2.26 10.66; Rh 2.63 -4.56 10.55; Rh 5.48 0.00 10.55; Rh -6.69 2.31 -9.84; Rh -5.40 4.64 -9.84; Ti 8.71 -4.02 8.41; Rh 5.29 -4.63 10.66; Rh 6.74 -2.41 10.66; Rh -8.06 4.64 -9.85; Rh 8.01 -4.75 10.55"}, "run_times": ["relaxations with the learned potential PET-MAD, which propose the guest's sites, 3 runs (108 to 187 atoms): 84 to 436 s each on 16 vCPUs (AMD EPYC).", "r²SCAN relaxation, 4 runs (108 to 109 atoms): 135 to 240 s each on 8 vCPUs (AMD EPYC).", "r²SCAN single point, with a search for lower electronic states, in the DFT code, 9 runs (108 to 188 atoms): 35 to 129 s each on one H200.", "r²SCAN single point, with a search for lower electronic states, in the DFT code, 4 runs (109 to 188 atoms): 37 to 95 s each on one H100.", "PBEsol stresses of the perfect crystal, for its lattice, in the DFT code (1 atoms): 6 s on 16 vCPUs (AMD EPYC).", "PBEsol single point, with a search for lower electronic states, in the DFT code, 3 runs (108 to 188 atoms): 25 to 71 s each on one H100.", "RPBE stresses of the perfect crystal, for its lattice, in the DFT code (1 atoms): 5 s on 16 vCPUs (AMD EPYC).", "RPBE single point, with a search for lower electronic states, in the DFT code, 6 runs (108 to 188 atoms): 22 to 94 s each on one H200.", "r²SCAN relaxation, 11 runs (187 to 188 atoms): 13 to 54 s each on one H200.", "r²SCAN relaxation, 7 runs (187 to 188 atoms): 15 to 62 s each on one H100.", "PBEsol single point, with a search for lower electronic states, in the DFT code, 4 runs (187 to 188 atoms): 68 to 81 s each on one H200.", "RPBE single point, with a search for lower electronic states, in the DFT code (187 atoms): 60 s on one H100."]}